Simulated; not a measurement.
{"formula": "Ga6Sn", "space_group": "P4/nbm", "property": "electric field gradients and quadrupole couplings", "method": {"name": "r²SCAN", "program": "dft", "known_error": "In our tests on 74 crystals, 83 quadrupole couplings of various elements lay typically 10% from the measured ones, and within 25% four times in five, though small ones can be far off."}, "notes": ["The gradients are for atoms at rest. Vzz is the tensor's principal value of largest size. A coupling is the size of eQVzz/h, for the isotope's tabulated quadrupole moment Q (Stone, IAEA, INDC(NDS)-0833, 2021). A site's number counts its element's sites in the structure's order.", "Spin–orbit coupling is left out, which can move the gradients at and beside Sn. In our tests it moved some heavy elements' by next to nothing, and Bi's in Bi₂Se₃ by over half.", "The remaining notes are on the crystal's structure and ground state.", "r²SCAN puts grey tin, the reference for Sn, about 0.1 eV per atom too far below white tin, the metal (against the real difference in Mehl et al., arXiv:2010.07168). So a metal's formation energy can be about 0.1 eV too high for each Sn atom, as our fit to measured intermetallics also finds, with a wide scatter. That changes its energy above the hull only where elemental Sn is a competing phase."], "caution": "Some of these results are doubtful; see the notes after them.", "values": {"sites": {"Ga1": {"Vzz_1e21_V_per_m2": -3.57, "asymmetry": 0.0, "Vzz_axis": "along c (towards a neighbouring Ga)", "isotope": "69Ga", "quadrupole_coupling_size_MHz": 14.8, "highest_NQR_line_MHz": 7.38}, "Ga2": {"Vzz_1e21_V_per_m2": -4.04, "asymmetry": 0.31, "Vzz_axis": "towards a neighbouring Ga", "isotope": "69Ga", "quadrupole_coupling_size_MHz": 16.7, "highest_NQR_line_MHz": 8.49}, "Sn": {"Vzz_1e21_V_per_m2": null}}}, "structure": {"origin_choice": 2, "cell": {"a": 6, "c": 7.649}, "sites": [["Ga", "4g", 0.25, 0.25, 0.1663], ["Ga", "8m", 0.0843, 0.9157, 0.3581], ["Sn", "2c", 0.75, 0.25, 0]], "relaxed_in": "r²SCAN", "starting_structure": "a calculated one from the Alexandria database"}, "ground_state": {"method": "r²SCAN", "program": "dft", "energy_above_hull_meV_per_atom": 115, "magnetic_order": "none"}, "notes_on_the_results": {"notes": ["In 10²¹ V/m², Vzz comes out as −1.26 (asymmetry 0.00) at Sn. That isn't given as a value, since it changes much with the k-points.", "At Ga2, a coarser mesh of k-points changes the gradient by 6%.", "By Löwdin's projections, Ga1's p orbital along the axis of Vzz holds 0.73 electrons, and the two across it 0.67 each on average; Ga2's p orbital along the axis of Vzz holds 0.69 electrons, and the two across it 0.58 each on average. These counts move charge from anions to cations, so they compare only between sites with like neighbours, and to about 0.03 electron. In our tests an imbalance of under 0.2 electron followed the gradient poorly."]}, "run_times": {"this_property": ["r²SCAN single point with electric field gradients (14 atoms, 720 k-points): 14 s on 16 vCPUs (AMD EPYC).", "r²SCAN single point with electric field gradients (14 atoms, 320 k-points): 33 s on 4 vCPUs (Intel Xeon).", "r²SCAN single point (14 atoms, 320 k-points): 61 s on 4 vCPUs (Intel Xeon).", "Together these used 10 vCPU-minutes."]}}